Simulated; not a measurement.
{"title": "Diffusion of Mo through TaB₂, by Ta vacancies", "series": ["Guests in TaB₂, on the Ta site", "Mo in conducting borides, oxides and phosphides, on a metal's site"], "method": "Plane-wave PAW DFT in our DFT code, in a neutral periodic cell of the ideal crystal, of fixed size, at 0 K, with no zero-point energy or spin–orbit coupling. The learned potential PET-OMat-S 1.0 proposed starting structures, and gives none of the values. r²SCAN relaxed them with quicker settings: a 2×2×2 k-mesh, a smearing of 0.2 eV, coarser grids, larger cores for a host's late metals, and plane waves that fade out around 390 eV. r²SCAN's energies are single points at those structures, on a 6×6×5 mesh (interpolated from a coarser one) with that cutoff at 450 eV and a search for lower electronic and magnetic states, and are extrapolated from a smearing of 0.1 eV to none. PBEsol, RPBE and optB86b-vdW gave single points on the coarse mesh, with spin only where r²SCAN has moments and with those structures stretched to each one's own lattice, and take r²SCAN's correction for the mesh. HSE06 did likewise at r²SCAN's lattice, for r²SCAN's lowest form and highest saddle alone, though a hybrid on so coarse a mesh is unreliable in a conductor. Tantalum has 13 valence electrons.", "search": "The potential found 13 forms and tried 69 paths between them. r²SCAN then made 12 relaxations, screened the saddles that could matter by single points, and made 4 climbing-image elastic bands, from bent starts. No saddle's vibrations were calculated. The search allows one vacancy, within 5.6 Å of the guest, and at most one host atom on a wrong site, so it leaves out clusters of vacancies. This is diffusion through the perfect lattice, while in a real film grain boundaries are often much faster.", "definitions": "The migration barrier is the highest saddle of the lowest path found on which the guest can travel without end, over the defect's lowest form. The pair has to travel as a whole, so the vacancy must also get round the guest, or leave it and come back. A binding energy is positive where the two attract. The activation energies are the highest saddle over the lone guest on its site, with and without the cost of making the vacancy, and hold at low temperature while few guests are paired. But where a vacancy costs less than the binding energy, most guests on these sites are paired in equilibrium, so the one with equilibrium vacancies counts from the pair, and equals the migration barrier. Clusters aren't allowed for. A guest that prefers another sort of site has to pay that difference too. A removed host atom joins its own pure element (body-centred cubic Ta; α-rhombohedral B), so energies for different sites aren't for one equilibrium. A relaxation volume is by how much the defect would swell the crystal at a fixed shape (which the bulk modulus also assumes), and directions are on the conventional cell's three axes.", "known_errors": "Against measurements, the main method's activation energies with equilibrium vacancies, taken at a pure element's chemical potential or midway between the two and not at these records' narrower limits, were 51% off on average (2.25 eV, and at worst 101% too high, for Mo in MoSi₂) for 10 cases in TiC, ZrC, NbC, NiAl, MoSi₂, TiSi₂, CoSi₂ and TiN, and 9 were too high. That misses our mark for the values. The other functionals erred alike. The cell's size and the search's limits explain a part. The rest, which wasn't tested, is probably that real samples are off stoichiometry, and diffuse by clusters of defects or along boundaries. So diffusion in a real film may be many decades faster. The barrier wasn't checked apart from the other terms. In tests, a final mesh 1.6 times as dense moved 9 barriers by 0.01 eV on average (0.4% of their size, and 0.03 eV at most), and 21 vacancies' formation energies by 0.03 eV on average (1.4% of their size, and 0.13 eV at most). Cells of twice the size moved 14 barriers by 0.09 eV on average (3.0% of their size, and 0.39 eV at most), and 12 vacancies' formation energies by 0.07 eV on average (2.3% of their size, and 0.29 eV at most). VASP in our DFT code's place moved 7 barriers by 0.01 eV on average (0.3% of their size, and 0.02 eV at most), and 4 vacancies' formation energies by 0.01 eV on average (0.3% of their size, and 0.02 eV at most). The search can miss a lower path or form. Of 53 routes that a test searched again, twice as hard and with other potentials, 4 ended with a saddle or a resting form over 0.1 eV lower, and 2 with one that much higher, by up to 23% of the barrier. Binding energies are less sure in proportion. The denser mesh moved 7 of them by 0.03 eV on average (9% of their size, and 0.06 eV at most), and the larger cells moved 10 by 0.04 eV (10%, and 0.14 eV at most).", "host": {"name": "TaB₂", "structure": "AlB₂ type", "space_group": "P6/mmm (191)", "r²SCAN lattice constants, Å": [3.09, 3.09, 3.304], "r²SCAN bulk modulus, GPa": 315, "supercell": "192 sites, at least 12.36 Å from their images", "formation energy, eV per atom": {"r²SCAN": -0.68, "PBEsol": -0.71, "RPBE": -0.63, "optB86b-vdW": -0.66}, "r²SCAN mean Bader charges, e": {"Ta": 1.52, "B": -0.76}}, "values": {"migration barrier, eV": {"r²SCAN": 5.61, "PBEsol": 5.91, "RPBE": 5.37, "optB86b-vdW": 5.53, "HSE06": 5.75}, "vacancy's formation energy, eV": {"against pure Ta": {"r²SCAN": 0.17, "PBEsol": 0.76, "RPBE": 0.18, "optB86b-vdW": 0.42}}, "binding energy of the lowest pair, eV": {"r²SCAN": 0.02, "PBEsol": 0.07, "RPBE": 0.02, "optB86b-vdW": 0.05}, "activation energy at a fixed concentration of vacancies, eV": {"r²SCAN": 5.6, "PBEsol": 5.84, "RPBE": 5.35, "optB86b-vdW": 5.49}, "r²SCAN binding energy of a pair 5.35 Å apart, eV": -0.01, "the path's highest hop that moves the guest": {"in which": "the guest moves 3.06 Å", "its top over the lowest pair, eV": {"r²SCAN": 4.79, "PBEsol": 5.2, "RPBE": 4.68, "optB86b-vdW": 4.89}}, "directions": "That barrier is for travel within the (0 0 1) plane or any equivalent. A vacancy that goes further than 5.6 Å from the guest wasn't tried, and might open more directions at that barrier.", "migration barrier in all three dimensions (an upper bound), eV": {"r²SCAN": 8.19, "PBEsol": 8.58, "RPBE": 7.74, "optB86b-vdW": 8.13}, "agreement": "r²SCAN, PBEsol, RPBE and optB86b-vdW put the migration barrier from 5.37 to 5.91 eV, a spread of 10% of r²SCAN's value."}, "rates": {"about": "Each is log₁₀ of a rate in s⁻¹, as ν exp(−E/kT) with that functional's energy. ν is 4 THz, the frequency in a sine-shaped well of the limiting hop's r²SCAN height, length and mass. That leaves out the entropy and the number of equivalent hops, which can add two or more decades, and an error of 0.1 eV is 0.75 decades at 400 °C.", "one pair's passages over the highest saddle": {"100 °C": {"r²SCAN": -63.2, "PBEsol": -67.2, "RPBE": -60.0, "optB86b-vdW": -62.1}, "400 °C": {"r²SCAN": -29.4, "PBEsol": -31.6, "RPBE": -27.6, "optB86b-vdW": -28.8}, "800 °C": {"r²SCAN": -13.8, "PBEsol": -15.1, "RPBE": -12.6, "optB86b-vdW": -13.4}}}, "the lowest form, in r²SCAN": {"form": "The guest is on a site of Ta, 0.06 Å from its centre. Empty site: Ta (3.2 Å from the guest).", "guest's nearest atoms' distances, Å": {"B": [2.4, 2.4, 2.4, 2.4, 2.4, 2.4, 2.46, 2.46, 2.46, 2.46, 2.46, 2.46], "Ta": [3.08, 3.09, 3.09, 3.09, 3.09, 3.09]}, "guest's Bader charge, e": 0.95, "guest's Bader volume, Å³": 12.2, "guest's moment, μB": 0.0, "relaxation volume, Å³": -5.5, "atoms around the guest (x y z from it, Å)": "B -1.51 0.87 -1.65; B -1.51 -0.87 -1.65; B 1.51 0.87 -1.65; B 0.00 1.75 -1.65; B 1.52 -0.87 -1.65; B 0.00 -1.75 -1.65; B 0.00 1.77 1.71; B -1.53 0.89 1.71; B -1.53 -0.89 1.71; B 1.54 0.88 1.71; B 0.00 -1.77 1.71; B 1.54 -0.89 1.71; Ta -1.54 2.67 0.06; Ta 1.54 2.67 0.06; Ta -1.54 -2.67 0.06; Ta -3.09 0.00 0.06; Ta 1.54 -2.67 0.06; Ta 3.09 0.00 0.06; Ta 0.00 0.00 3.41"}, "the highest saddle, in r²SCAN": {"on a hop in which": "an atom of Ta moves 3.06 Å", "that atom's nearest atoms' distances, Å": {"B": [2.08, 2.09, 2.26, 2.26, 2.5, 2.51, 2.51, 2.51], "Mo": [2.56]}, "guest's nearest atoms' distances, Å": {"B": [2.22, 2.23, 2.31, 2.32, 2.33, 2.34, 2.53, 2.54, 2.54, 2.55], "Ta": [2.56, 2.86, 2.87]}, "guest's Bader charge, e": 0.72, "guest's Bader volume, Å³": 12.0, "guest's moment, μB": 0.0, "relaxation volume, Å³": 3.2, "atoms around the guest (x y z from it, Å)": "B -1.26 0.71 -1.68; B -1.26 0.71 1.69; B 0.30 1.58 -1.67; B 0.30 1.57 1.68; B -1.22 -1.07 -1.67; B -1.22 -1.07 1.68; B 1.87 0.60 -1.60; B 1.87 0.60 1.61; B 0.40 -1.94 -1.59; B 0.40 -1.94 1.61; Ta 2.21 -1.29 0.01; Ta -1.28 2.56 0.01; Ta -2.86 -0.18 0.01; B 1.87 -1.10 -2.04; B 1.87 -1.10 2.06; Ta 1.85 2.44 0.01; Ta -1.19 -2.83 0.01; Ta 0.29 -0.18 -3.39; Ta 0.29 -0.18 3.41"}, "path": {"about": "Energies here are r²SCAN's with the quicker settings, over form A, which is the lowest with the final ones. These hops can be repeated without end, and each round advances the guest by 1.55 Å along [1 0 0] on average.", "forms": {"A": {"energy, eV": 0.0, "form": "The guest is on a site of Ta, 0.06 Å from its centre. Empty site: Ta (3.2 Å from the guest)."}, "B": {"energy, eV": 0.04, "form": "The guest is on a site of Ta, 0.02 Å from its centre. Empty site: Ta (3.1 Å from the guest)."}}, "hops": [{"from": "B", "to": "B", "in which": "an atom of Ta moves 3.06 Å", "top, eV": 5.54}, {"from": "B", "to": "B", "in which": "the guest moves 3.06 Å", "top, eV": 4.68}]}, "notes_on_the_results": {"doubts": ["In r²SCAN this ideal crystal would gain by forming vacancies at any chemical potentials, so a real one probably differs from it, and nothing is given for an equilibrium."]}, "run_times": ["r²SCAN relaxation of the perfect supercell, in our DFT code (192 atoms): 106 s on 16 vCPUs (AMD EPYC).", "r²SCAN single points at the full cutoff, on the fine mesh with a search for lower electronic states, and on the coarse mesh, in our DFT code, 8 runs (191 to 192 atoms): 561 to 2,993 s each on 16 vCPUs (AMD EPYC, Intel Xeon).", "single points in PBEsol, RPBE, optB86b-vdW, in our DFT code, 4 runs (191 to 192 atoms): 155 to 9,993 s each on 8 vCPUs (AMD EPYC, Intel Xeon).", "relaxations of a reference crystal or molecule in each functional, in our DFT code, 8 runs (1 to 36 atoms): 5 to 37 s each on 8 vCPUs (AMD EPYC).", "a search for forms and paths with the learned potential PET-OMat-S 1.0, which only proposes structures (191 atoms): 1,368 s on 8 vCPUs (AMD EPYC).", "a stretch of the search for the lowest path, which is many r²SCAN relaxations and elastic bands, in our DFT code, 4 runs (191 atoms): 2,142 to 5,411 s each on 16 vCPUs (Intel Xeon).", "single points in HSE06, in our DFT code (191 atoms): 68 s on one H100.", "a search for single sites' forms with the learned potential PET-OMat-S 1.0, which only proposes structures, 2 runs (191 to 192 atoms): 57 to 785 s each on 4 vCPUs (AMD EPYC).", "r²SCAN relaxations of one site, in our DFT code, 2 runs (191 to 192 atoms): 107 to 372 s each on 8 vCPUs (AMD EPYC)."]}